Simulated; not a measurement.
{"formula": "Tl2Ba2CuO6", "space_group": "I4/mmm", "property": "orbital make-up of the electronic states", "method": {"name": "r²SCAN+U (U = 3 eV on Cu), with Löwdin's projections of the states", "program": "our DFT code", "known_error": "In our tests on eleven compounds of Cr to Ni, VASP's U, which acts on other orbitals than our DFT code's, gave the d states 1 to 9 points more of the valence edge, in one made the lowest empty state another band's, and moved the d states' centre up by up to 0.4 eV and the anion's p down by up to 0.6 in the five where those were compared, while another choice of orbitals often changes a share by 10 to 60% of itself."}, "notes": ["Our DFT code projects the states on free atoms' orbitals, made orthogonal by Löwdin's method, and our own script averages over energy, so counts and shares are approximate.", "A shell's centre is the mean energy of the middle 80% of its filled states, over all its element's atoms, and its marks are the means around their 10% and 90% points. Its count includes its share of the bonds, so a formally empty shell has one too.", "What a shell has below the lowest energy that is counted, as in the 2s bands of N, O and F, is left out, so its count can be short.", "Energies are from the valence-band top, and states are counted down to −12 eV, or −17 for Tl 6s and Ba 5p. A shell may have gaps between its marks, so its centre is a mean and needn't be a level. Weight in a distant band can pull a mark far out, and the centre too.", "The U lowers the filled states of the shell that it acts on and raises the empty ones, so these figures depend on its size.", "The shares of the highest filled and the lowest empty state are means over any states that are degenerate with them. Those within 0.3 eV can differ, since a flatter band nearby can outweigh that state.", "The rest of the states lies in shells that aren't named, such as most elements' outer s, or in no orbital, as between the atoms. Most metals' empty p shells aren't projected on, so their neighbours' counts and shares take in part of that weight.", "The empty d shell of Ba is projected on for the shares, and not for the counts.", "The d shell of Ba is wide enough to take in part of the neighbours' states, so its weight in the filled states can be too high.", "These states are calculated without spin–orbit coupling, which would split Ba 5p and Tl 6p.", "The remaining notes are on the crystal's structure and ground state.", "A measured crystal that otherwise matches it is reported with a distortion to a lower symmetry, which the calculated one lacks.", "In our tests on ten oxides and oxychlorides of divalent Cu, the gap in r²SCAN with a U missed measured ones by 0.4 eV on average, and was from 1.0 too narrow to 0.4 too wide.", "r²SCAN+U can choose the wrong magnetic order, or give one to a crystal that really has none.", "Where Cu is beyond divalent, the gap and the moments can be false: r²SCAN with a U gave both to LaCuO₃, whose films are paramagnetic metals (Wang et al., arXiv:2504.07369, 2025)."], "caution": "The crystal's structure or ground state is in some doubt; see the notes after the results.", "values": {"filled_shells": {"Tl 6s": {"electrons_per_atom": 1.0, "centre_eV": -6.77, "lower_mark_eV": -7.2, "upper_mark_eV": -5.2}, "Tl 6p": {"electrons_per_atom": 0.7, "centre_eV": -4.33, "lower_mark_eV": -6.4, "upper_mark_eV": -3.1}, "Ba 5p": {"electrons_per_atom": 5.9, "centre_eV": -11.5, "lower_mark_eV": -12.2, "upper_mark_eV": -10.4}, "Cu 3d": {"electrons_per_atom": 9.2, "centre_eV": -3.95, "lower_mark_eV": -5.5, "upper_mark_eV": -1.7}, "O 2p": {"electrons_per_atom": 5.0, "centre_eV": -3.15, "lower_mark_eV": -5.6, "upper_mark_eV": -1.3}}, "shares_within_0.3_eV_of_the_valence_band_top_percent": {"O 2p": 75, "Cu 3d": 20, "the rest": 4}, "shares_within_0.3_eV_of_the_conduction_band_bottom_percent": {"O 2p": 53, "Tl 6s": 16, "Tl 6p": 6, "Cu 3d": 1, "the rest": 23}, "shares_of_the_highest_filled_state_percent": {"O 2p": 78, "Cu 3d": 19, "the rest": 3}, "shares_of_the_lowest_empty_state_percent": {"O 2p": 48, "Tl 6s": 18, "Cu 3d": 2, "Tl 6p": 1, "the rest": 30}}, "structure": {"cell": {"a": 3.877, "c": 23.545}, "sites": [["Tl", "4e", 0, 0, 0.2021], ["Ba", "4e", 0, 0, 0.4197], ["Cu", "2a", 0, 0, 0], ["O", "4c", 0, 0.5, 0], ["O", "4e", 0, 0, 0.1179], ["O", "4e", 0, 0, 0.2885]], "relaxed_in": "r²SCAN+U (U = 3 eV on Cu)", "starting_structure": "a calculated one from the Materials Project"}, "ground_state": {"method": "r²SCAN+U", "program": "our DFT code", "energy_above_hull_meV_per_atom": 1, "magnetic_order": "antiferromagnetic"}, "notes_on_the_results": {"notes": ["The highest energy at which Ba 5p holds most of the states is −11.04 eV, and the next band begins 3.90 eV above that.", "The remaining notes are on the crystal's structure and ground state.", "The electrons with a U may settle in several states, and this is the lowest that a search found in this cell."]}, "run_times": {"this_property": ["Our DFT code, r²SCAN+U single point with density of states, 2 runs (22 atoms, 6×6×6 k-mesh, 1,210-point k-mesh for the density of states, spin-polarised): 92 s to 1.9 min each on 16 vCPUs (AMD EPYC).", "Of these, the runs added for the analysis of the shells (methods run: r²SCAN+U) used 31 vCPU-minutes.", "Of these, the runs added for the analysis of the band edges (methods run: r²SCAN+U) used 25 vCPU-minutes.", "A calculation may also rest on runs that weren't added for it."]}}